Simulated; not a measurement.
{"formula": "C12H14N4S2", "space_group": "P-1", "property": "relaxed structure and formation energy", "method": {"name": "r²SCAN+rVV10", "program": "dft", "known_error": "On molecular and organic crystals with hydrogen in our tests, none with a Hubbard U, it put 14 formation energies 0.1 eV per atom below their measured enthalpies, and made volumes 5% too small, on average. Its competing phases and elements may have used any of our builds. Put on one zero, their energies agreed within 0.13 meV per atom in nine of ten, but about one magnetic run in fifty ended in another state."}, "notes": ["The hull is built from a list of measured and predicted phases of these elements, in the same method. Most of those were relaxed by a learned potential and then loosely by DFT, which in a few left the potential's cell as it was.", "The formation energy leaves out zero-point energy, which matters with so much hydrogen.", "The cohesive energy is relative to free atoms, and not to free molecules.", "An organic compound can lie far above the hull and still keep, since its bonds change only over high barriers.", "The groups are judged by their atoms' distances, and leave out bonds to metals.", "A label such as C1 counts that element's sites, in the structure's order.", "The formation energy is relative to graphite, H₂ molecules, N₂ molecules and orthorhombic S₈.", "Our list of phases has no other structure of this formula, so none was compared.", "In a crystal of molecules, the gap in r²SCAN+rVV10 was typically 35 to 45% narrower than by G₀W₀ in our tests."], "structure": {"cell": {"a": 5.301, "b": 7.508, "c": 8.177, "alpha": 85.84, "beta": 85.04, "gamma": 78.4}, "sites": [["C", "2i", 0.011, 0.2853, 0.1635], ["C", "2i", 0.014, 0.7763, 0.1501], ["C", "2i", 0.202, 0.1499, 0.934], ["C", "2i", 0.2191, 0.6705, 0.062], ["C", "2i", 0.3299, 0.2396, 0.4231], ["C", "2i", 0.3662, 0.0371, 0.4703], ["H", "2i", 0.0248, 0.7991, 0.2781], ["H", "2i", 0.2189, 0.0103, 0.566], ["H", "2i", 0.3692, 0.0618, 0.8759], ["H", "2i", 0.3377, 0.965, 0.3638], ["H", "2i", 0.3586, 0.3159, 0.5267], ["H", "2i", 0.3964, 0.607, 0.1181], ["H", "2i", 0.4647, 0.2682, 0.3204], ["N", "2i", 0.2092, 0.639, 0.9049], ["N", "2i", 0.2174, 0.18, 0.0919], ["S", "2i", 0.0077, 0.3423, 0.368]], "relaxed_in": "r²SCAN+rVV10", "before_relaxation": {"source": "a measured one from the Crystallography Open Database", "space_group": "P-1", "cell": {"a": 5.503, "b": 7.662, "c": 8.36, "alpha": 86.92, "beta": 87.25, "gamma": 75.85}, "sites": [["C", "2i", 0.0099, 0.2835, 0.1603], ["C", "2i", 0.0195, 0.7759, 0.1458], ["C", "2i", 0.1936, 0.1518, 0.9368], ["C", "2i", 0.2187, 0.6726, 0.0615], ["C", "2i", 0.3247, 0.2362, 0.4204], ["C", "2i", 0.3698, 0.037, 0.4672], ["H", "2i", 0.0289, 0.7958, 0.2539], ["H", "2i", 0.2444, 0.0191, 0.5479], ["H", "2i", 0.3305, 0.08, 0.8829], ["H", "2i", 0.3522, 0.9713, 0.3742], ["H", "2i", 0.3622, 0.2989, 0.5103], ["H", "2i", 0.3667, 0.623, 0.114], ["H", "2i", 0.4395, 0.2516, 0.3321], ["N", "2i", 0.2078, 0.6411, 0.908], ["N", "2i", 0.2131, 0.1801, 0.0915], ["S", "2i", 0.0076, 0.3381, 0.362]]}}, "values": {"formation_energy_eV_per_atom": -0.013, "energy_above_hull_meV_per_atom": 216, "cohesive_energy_eV_per_atom": 4.72, "band_gap_eV": 2.96, "gap_is_direct": false, "least_direct_gap_eV": 3.05, "density_g_per_cm3": 1.46, "volume_Å3_per_atom": 9.91, "magnetic_order": "none", "covalent_groups_of_non_metals_per_formula_unit": {"C12H14N4S2": 1}, "dimensions_of_bonding": 0, "is_polar": false, "nearest_neighbours_Å": {"C–H": 1.08, "C–N": 1.33, "C–S": 1.75}, "neighbours": {"C1": "2 N at 1.33 and 1.34 Å (127° apart) and 1 S at 1.75 Å", "C2": "1 H at 1.08 Å and 2 C at 1.38 and 1.39 Å (C–C–C 117°)", "C3 and C4": "1 H at 1.09 Å, 1 N at 1.33 to 1.34 Å and 1 C at 1.38 to 1.39 Å (N–C–C 122°)", "C5": "2 H at 1.09 Å (108° apart), 1 C at 1.52 Å and 1 S at 1.81 Å (C–C–S 114°)", "C6": "2 H at 1.09 Å (106° apart) and 2 C at 1.52 Å (C–C–C 111°)", "H1, H2, H3, H4, H5, H6 and H7": "1 C at 1.08 to 1.09 Å", "N1 and N2": "2 C at 1.33 to 1.34 Å (116° apart)", "S": "2 C at 1.75 and 1.81 Å (103° apart)"}, "lowest_mixture_of_other_formulas": [{"formula": "(NH4)2S", "space_group": "Fm-3m", "share_of_atoms": 0.544, "formation_energy_eV_per_atom": -0.377, "structure_is_from": "OQMD"}, {"formula": "C", "share_of_atoms": 0.365}, {"formula": "C3H6N6", "space_group": "P2_1/c", "share_of_atoms": 0.052, "formation_energy_eV_per_atom": -0.23}, {"formula": "(NH4)2S5", "space_group": "P2_1/c", "share_of_atoms": 0.039, "formation_energy_eV_per_atom": -0.3, "structure_is_from": "the Materials Project"}], "energy_above_that_mixture_meV_per_atom": 216}, "measured": ["Measured at an unlisted temperature: a = 5.503 Å, b = 7.662 Å, c = 8.360 Å, α = 86.92°, β = 87.25° and γ = 75.85° (Akbar et al., Acta Crystallographica E, 2010; COD 2227899). The relaxed volume is 7.0% smaller. In the measured cell, the relaxed fractional coordinates put every atom but H within 0.07 Å of its measured place, and every H within 0.24 Å. A measured place of H is often rough, above all where it was found with X-rays, which hardly see H and put it too near the atom that it is bonded to.", "Measured: volume 10.66 Å³/atom (293 K, diffraction)."], "notes_on_the_results": {"notes": ["DFT reaches this structure both by itself and after a learned potential has taken the relaxation's first steps. No distortion of lower symmetry was looked for, except any that an order of spins or orbitals brings, so the crystal may be unstable against one.", "Its volume ends 7% smaller than in the measured structure from which it began. The calculation leaves out thermal and zero-point expansion.", "The strongest bonds, judged by their lengths, form separate C₁₂H₁₄N₄S₂ groups, and the shortest contact between those is H–H at 2.14 Å. Between atoms other than H it is S–S at 3.30 Å.", "No moments survive from a start with parallel spins.", "The band gap is indirect, from a point near k = (0.53, 0.33, 0.26) to the zone-boundary point k = (0, 0, 0.5). The least direct gap lies at the zone-boundary point k = (0, 0.5, 0). Here k is in the reciprocal axes of the conventional cell."]}, "run_times": {"relaxation_and_ground_state": ["The learned potential PET-MAD, first guess at the structure, which DFT may not use (32 atoms): 27 s on 4 vCPUs (AMD EPYC).", "r²SCAN+rVV10 single point, 2 runs (32 atoms, 32 k-points, spin-polarised): 9 s each on 16 vCPUs (AMD EPYC).", "r²SCAN+rVV10 relaxation, 5 runs (32 atoms): from 8 s (36 k-points, 2 steps) to 20 s (32 k-points, 16 steps) on 16 vCPUs (AMD EPYC), summing to 69 s.", "r²SCAN+rVV10 single point with band energies, 3 runs (32 atoms, 36 k-points): from 6 s (bands at 15 k-points) to 10 s (bands at 138 k-points) on 16 vCPUs (AMD EPYC), summing to 25 s.", "Together these used 32 vCPU-minutes."]}}